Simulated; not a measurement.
{"formula": "FrPuO4", "space_group": "P4/mmm", "property": "effective masses", "method": {"name": "r²SCAN without spin–orbit coupling or phonons, as the bare bands' conductivity masses, averaged over each edge's carriers at 300 K", "program": "The DFT code and BoltzTraP2 26.3.1", "known_error": "We have no test on magnets or on f bands, whose masses depend strongly on the functional."}, "notes": ["A carrier's mass is the harmonic mean over directions.", "The distance to the next band is the least at one k-point, among the states within 0.1 eV of the edge.", "The moments are held in their order, which a real crystal may have lost at 300 K. Another order, even of nearly the same energy, can halve or double a heavy mass.", "Values are capped at 50 mₑ. A heavier mass is only rough, and the interpolation's noise can make it far too light.", "In reality an actinide's 5f bands are much changed by spin–orbit coupling and by correlation, which are left out, so the figures for any edge that is made of them are only a rough guide.", "The remaining notes are on the crystal's structure and ground state.", "Nearly all the compounds of Fr from which the hull is built are copies of like elements' compounds, so a missing competing phase is likelier than usual.", "A partly filled 5f shell has several states in r²SCAN, and a calculation can end in one that is up to 0.1 eV per atom above the lowest, with another gap and another ranking of the magnetic orders.", "r²SCAN puts the filled 5f levels of plutonium too high and the empty ones too low, so the real gap may be much wider than r²SCAN's, as it was by 1.5 to 2 eV in our tests of three dioxides.", "The ground state's two gaps alone don't show whether spin–orbit coupling has inverted the bands.", "With spin–orbit coupling a gap in r²SCAN is usually too narrow, unless the bands are inverted, so it needn't be nearer the real one than the gap without.", "r²SCAN can choose the wrong magnetic order, or give one to a crystal that really has none."], "caution": "Some of these results are doubtful; see the notes after them.", "structure": {"cell": {"a": 4.2, "c": 6.462}, "sites": [["Fr", "1a", 0, 0, 0], ["Pu", "1d", 0.5, 0.5, 0.5], ["O", "2e", 0, 0.5, 0.5], ["O", "2h", 0.5, 0.5, 0.2205]], "relaxed_in": "r²SCAN", "starting_structure": "a guess, made by putting other elements into another crystal's structure, with its cell estimated from like compounds, by learned potentials and a fit to DFT's volumes"}, "values": {"electron_mass_mₑ": 1.7, "electron_masses_by_direction_mₑ": {"in the ab plane": 1.1, "along c": "over 50"}, "electron_density_of_states_mass_mₑ": 3.8, "effective_density_of_conduction_states_at_300_K_per_cm3": 1.8e+20, "distance_to_the_next_conduction_band_of_its_spin_eV": 0.14, "hole_mass_mₑ": 2.7, "hole_masses_by_direction_mₑ": {"in the ab plane": 3.9, "along c": 1.7}, "hole_density_of_states_mass_mₑ": 2.8, "effective_density_of_valence_states_at_300_K_per_cm3": 1.2e+20, "distance_to_the_next_valence_band_of_its_spin_eV": 0.2}, "ground_state": {"method": "r²SCAN", "program": "dft", "energy_above_hull_meV_per_atom": 0, "magnetic_order": "antiferromagnetic"}, "notes_on_the_results": {"notes": ["Spin–orbit coupling, which is left out, takes much of r²SCAN's gap, so the real masses may be far from these, and even several times lighter.", "Electrons: 1.13 mₑ in the ab plane and 31000 along c, with a harmonic mean of 1.70. Their density-of-states mass, with all bands and valleys, is 3.75 mₑ. At the edge's own wavevector, the next band of its spin lies 0.16 eV higher. Among the states within 0.1 eV of the edge, that vertical distance falls to about 0.14 eV.", "The gap of these bands, 1.01 eV, is well under HSE06's, 2.29, so their edges may be other states than the real ones, or have other shapes.", "The magnetic cell is twice as large as the crystal's primitive cell. That folds the bands, so the next band can be the same one, brought from another wavevector.", "The remaining notes are on the crystal's structure and ground state.", "The ground state's moments on plutonium are the spins alone, without the orbital moments that spin–orbit coupling brings. The real moments on plutonium, and their order, may be quite different, or they may vanish."]}, "run_times": {"this_property": ["r²SCAN single point with band energies, 5 runs (12 atoms, 200 k-points, spin-polarised): from 15 s (bands at 30 k-points) to 50 s (bands at 320 k-points) on 16 vCPUs (Intel Xeon), summing to 2.8 min.", "r²SCAN single point with band energies (12 atoms, 200 k-points, bands at 1 k-point, spin-polarised): 22 s on 4 vCPUs (AMD EPYC).", "BoltzTraP2, band interpolation and Boltzmann transport (12 atoms, 14 bands, 232 irreducible k-points): 6 s on 4 vCPUs (Intel Xeon).", "Together these used 47 vCPU-minutes."]}}